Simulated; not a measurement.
{"layers_of": "NH2", "formula": "H2N", "series": "Only the coverage changes.", "face": "MnP-type RhSi(011)", "about": "Part of a network of reactions for the thermal atomic layer deposition of RhSi on itself. The slab was cut from the crystal at rev-vdW-DF2's lattice (a = 5.570, b = 3.107, c = 6.393 Å), and is 7.0 Å thick, with its lowest 50% of atoms held and Si outermost. In rev-vdW-DF2 it had the lowest surface energy of 38 endings of 9 low-index faces that aren't polar, each in its smallest cell, at chemical potentials midway between those of the film's equilibria with its two neighbouring solids. In rev-vdW-DF2's tests of this slab with Cl, CO and an adatom, a finer k-mesh than the energies' moved an energy of adsorption by up to 0.02 eV (1.2%), and more held layers by 0.05 eV (3.8%), where the percentages are of those energies' mean size. The film is taken to be this form of the crystal, though it may grow in another, or be amorphous.", "method": "Plane-wave PAW DFT in our DFT code. rev-vdW-DF2 made the structures and vibrations, from starts that learned potentials proposed, and r²SCAN+rVV10, optB88-vdW and RPBE are single points on those structures. optB88-vdW is close kin to rev-vdW-DF2, so their agreement shows little. RPBE has no dispersion, so it binds large fragments too weakly, to the slab and to each other. A star marks what is adsorbed. Energies are electronic, with no zero-point energy unless they say so. PET-MAD ran with D3 dispersion. The slab is Rh48Si48, with its lowest 48 atoms held, in a cell of 1.58 nm² by 25 Å, with a dipole correction. Its k-mesh is 2×2 shifted for structures and 2×2 shifted for energies, which are extrapolated from a Gaussian smearing of 0.2 eV. Each energy had a search for lower electronic states. rev-vdW-DF2's also tested for a magnet, and the other methods have spin only where it found one. Each layer is the lowest that was found with every copy whole and touching the slab, and with no atom of the slab over about 1.8 Å from its site. It has to repeat with the cell, so an order that doesn't fit is missed. Copies may not come within bonding distance, of about 1.25 single bonds, except by metal, Si or B atoms, or as bare P. Nothing here tests a layer against breaking up, or against a compound of the film.", "known_errors": ["Against 9 binding energies of H, O and small molecules on Ru, Rh and Ir, derived from measurements, the mean absolute error was 0.33 eV (29% of the mean size) in rev-vdW-DF2, 0.49 (43%) in r²SCAN+rVV10, 0.33 (29%) in optB88-vdW and 0.29 (25%) in RPBE. In rev-vdW-DF2, all of them were too strong. RPBE's error is mostly that of NH₃ and two alkanes, which it binds too weakly or not at all. In rev-vdW-DF2, 7 differences between them of over 0.2 eV (0.61 on average) were 25% off, and 100% had the right sign. So rev-vdW-DF2 missed our pass mark (0.2 eV and 25%, with differences under 50% off and 85% right in sign). Trends between faces are barely tested. No measured case had a halogen, a precursor or a large ligand, or was on Mo or a compound.", "Against the 7 densest layers seen in vacuum on Ru and Rh, the mean absolute error was 0.10 of a layer (17% of the mean size) in rev-vdW-DF2, 0.14 (23%) in r²SCAN+rVV10, 0.10 (17%) in optB88-vdW and 0.08 (14%) in RPBE. Ours end where one more molecule binds by under 30 kT, partly at assumed temperatures, and Cl's and Br's were 56% and 31% too dense in rev-vdW-DF2, though slow sticking may limit the measured ones. Against 2 measured falls of binding with coverage on Ru, the mean absolute error was 0.18 eV (41% of the mean size) in rev-vdW-DF2, 0.15 (34%) in r²SCAN+rVV10, 0.18 (40%) in optB88-vdW and 0.07 (16%) in RPBE. So rev-vdW-DF2 met our pass mark (20% in the layers, and 0.2 eV and 50% in the falls). No measured case was of a large ligand, or on Mo or a compound.", "For 42 random fragments and faces, a search twice as long from another seed differed by 0.010 eV a copy on average over 216 counts (4% of their mean change with coverage), and 0.24 at worst, where no atom of the slab had moved by over 0.8 Å. Where one had, it was 0.037 eV a copy on average over 69 counts (11% of their mean change with coverage), and 0.23 at worst.", "In 54 random cases with no spin in the narrower cells, VASP's r²SCAN+rVV10 gave the changes in a copy's mean energy with coverage within 0.011 eV of this program's on average (2.4% of their mean size), and 0.05 eV at worst."], "search": "At each count the learned potential PET-MAD began 80 to 112 relaxations, of ordered and random arrangements and of changes to the lowest. Another learned potential also ranked the lowest, with short anneals. DFT relaxed up to 4 of each count, and a lower one may exist.", "reaction": "NH3(g) → NH2* + 0.5 H2(g)", "how_to_read": "A further copy's energy is the mean for those added since the row before. Structures have z from the clean slab's highest atom. Distances between copies leave out H. Only the last listed copy vibrates, with everything else still, and it needn't be a typical one.", "clean_face_in_rev-vdW-DF2": {"sides_Å": [[13.22, 0.0], [-5.57, 11.98]], "repeats_of_its_smallest_cell": 4, "work_function_eV": 4.84, "highest_atoms_Å": "Si 11.71 0.80 -1.38; Si 7.02 3.80 -1.38; Si -2.37 9.79 -1.38; Si 2.32 6.80 -1.38; Si 4.75 9.46 -1.38; Si 5.62 0.48 -1.38; Si 9.45 6.47 -1.38; Si 0.93 3.47 -1.38; Rh 2.45 9.17 -0.78; Rh 3.32 0.18 -0.78; Rh 7.15 6.17 -0.78; Rh -1.38 3.18 -0.78; Rh 7.72 1.59 -0.78; Rh 3.02 4.59 -0.78; Rh 6.85 10.58 -0.78; Rh -1.67 7.58 -0.78; Rh 4.15 11.64 -0.54; Rh 5.02 2.65 -0.54; Rh 8.85 8.64 -0.54; Rh 0.33 5.65 -0.54; Rh 4.55 7.17 -0.54; Rh -0.15 10.17 -0.54; Rh 9.24 4.18 -0.54; Rh 0.72 1.18 -0.54; Si 9.94 1.96 0.00; Si 5.25 4.96 0.00; Si -4.14 10.95 0.00; Si 0.55 7.96 0.00; Si 1.85 11.34 0.00; Si 2.72 2.35 0.00; Si 6.54 8.35 0.00; Si -1.97 5.35 0.00"}, "layers": [{"copies": 1, "per_nm²": 0.6, "each_further_copy_eV": {"rev-vdW-DF2": -0.89, "r²SCAN+rVV10": -0.99, "optB88-vdW": -0.95, "RPBE": -0.57, "range": "0.42 eV, 49% of their mean size (0.10 eV without RPBE)", "signs": "agree"}, "in_rev-vdW-DF2": {"copies_by_their_bonds": {"N to 1 Si": 1}, "bonds_to_the_slab_Å": {"N–Si": "1.72"}, "mean_bader_charge_e": -0.72, "work_function_eV": 4.63, "largest_move_of_a_slab_atom_Å": 0.26, "the_last_copy's_wavenumbers_cm-1": "118 137 260 280 658 736 1503 3445 3552", "structure_Å": "N 10.11 1.91 1.97; H 10.73 2.54 2.47; H 9.72 1.18 2.55"}}, {"copies": 4, "per_nm²": 2.5, "each_further_copy_eV": {"rev-vdW-DF2": -0.81, "r²SCAN+rVV10": -0.89, "optB88-vdW": -0.85, "RPBE": -0.42, "range": "0.47 eV, 63% of their mean size (0.08 eV without RPBE)", "signs": "agree"}, "mean_of_all_copies_eV": {"rev-vdW-DF2": -0.83, "r²SCAN+rVV10": -0.92, "optB88-vdW": -0.88, "RPBE": -0.46}, "in_rev-vdW-DF2": {"copies_by_their_bonds": {"N to 1 Si": 3, "N to 1 Rh and 1 Si": 1}, "bonds_to_the_slab_Å": {"N–Rh": "2.25", "N–Si": "1.72 to 1.79"}, "to_the_nearest_other_copy_Å": "3.06 to 5.66", "mean_bader_charge_e": -0.7, "work_function_eV": 4.11, "largest_move_of_a_slab_atom_Å": 0.25, "the_last_copy_is_bonded": "N to 1 Rh and 1 Si", "the_last_copy's_wavenumbers_cm-1": "218 244 565 692 769 829 1502 3227 3424", "structure_Å": "N 10.04 1.90 1.95; H 10.71 2.50 2.44; H 9.74 1.11 2.51; N 0.69 7.87 1.96; H 1.29 8.52 2.46; H 0.27 7.16 2.55; N 2.62 2.55 1.97; H 2.13 3.38 2.30; H 2.34 1.74 2.52; N 5.42 3.60 1.30; H 4.66 3.33 1.95; H 6.35 3.41 1.67"}}, {"copies": 8, "per_nm²": 5.1, "each_further_copy_eV": {"rev-vdW-DF2": -0.78, "r²SCAN+rVV10": -0.84, "optB88-vdW": -0.87, "RPBE": -0.45, "range": "0.42 eV, 57% of their mean size (0.09 eV without RPBE)", "signs": "agree"}, "mean_of_all_copies_eV": {"rev-vdW-DF2": -0.8, "r²SCAN+rVV10": -0.88, "optB88-vdW": -0.87, "RPBE": -0.45}, "in_rev-vdW-DF2": {"copies_by_their_bonds": {"N to 1 Si": 7, "N to 1 Rh and 1 Si": 1}, "bonds_to_the_slab_Å": {"N–Rh": "2.24", "N–Si": "1.74 to 1.80"}, "to_the_nearest_other_copy_Å": "3.09 to 3.72", "mean_bader_charge_e": -0.73, "work_function_eV": 3.89, "largest_move_of_a_slab_atom_Å": 0.26, "the_last_copy_is_bonded": "N to 1 Si", "the_last_copy's_wavenumbers_cm-1": "133 137 296 438 626 770 1504 3403 3502", "structure_Å": "N 10.09 1.88 1.97; H 10.88 2.38 2.38; H 9.92 1.00 2.47; N 0.71 7.88 1.97; H 1.52 8.36 2.38; H 0.46 7.04 2.49; N 2.60 2.55 1.97; H 2.16 3.44 2.25; H 2.18 1.79 2.50; N 5.42 3.62 1.30; H 4.67 3.34 1.95; H 6.36 3.42 1.65; N 1.69 11.44 1.97; H 1.86 12.35 2.41; H 1.00 10.89 2.48; N -3.98 10.80 1.96; H -3.11 11.13 2.36; H -4.32 9.96 2.43; N 6.47 8.51 1.98; H 6.42 9.44 2.37; H 5.95 7.83 2.53; N -2.12 5.47 1.98; H -2.05 6.41 2.38; H -2.82 4.91 2.48"}}, {"copies": 10, "per_nm²": 6.3, "each_further_copy_eV": {"rev-vdW-DF2": 0.06, "r²SCAN+rVV10": 0.03, "optB88-vdW": 0.07, "RPBE": 0.79, "range": "0.76 eV, 320% of their mean size (0.04 eV without RPBE)", "signs": "too near zero to tell"}, "mean_of_all_copies_eV": {"rev-vdW-DF2": -0.63, "r²SCAN+rVV10": -0.7, "optB88-vdW": -0.68, "RPBE": -0.2}, "in_rev-vdW-DF2": {"copies_by_their_bonds": {"N to 1 Si": 6, "N to 1 Rh and 1 Si": 4}, "bonds_to_the_slab_Å": {"N–Rh": "2.14 to 2.26", "N–Si": "1.74 to 1.84"}, "to_the_nearest_other_copy_Å": "2.67 to 3.77", "mean_bader_charge_e": -0.69, "work_function_eV": 3.52, "largest_move_of_a_slab_atom_Å": 0.64, "the_last_copy_is_bonded": "N to 1 Rh and 1 Si", "the_last_copy's_wavenumbers_cm-1": "216 248 555 683 765 833 1498 3224 3424", "structure_Å": "N 5.54 3.43 1.18; H 4.95 3.05 1.94; H 6.53 3.27 1.38; N 2.64 2.43 2.00; H 2.35 3.36 2.32; H 2.06 1.73 2.48; N -3.98 10.78 1.97; H -4.14 9.88 2.43; H -3.16 11.24 2.37; N 6.23 8.49 1.93; H 6.64 9.28 2.44; H 6.04 7.67 2.52; N 4.68 5.77 2.20; H 4.41 5.13 2.95; H 4.09 6.60 2.23; N 0.73 7.85 1.95; H 1.29 7.04 2.23; H -0.15 7.80 2.47; N 10.21 1.91 1.97; H 9.64 1.26 2.52; H 11.19 1.81 2.25; N 2.72 9.88 1.23; H 2.18 9.27 1.87; H 3.72 9.88 1.45; N 0.32 11.03 1.27; H 0.28 10.42 2.09; H -0.29 11.85 1.37; N 9.92 4.87 1.32; H 10.02 4.07 1.96; H 9.34 5.62 1.69"}}, {"copies": 12, "per_nm²": 7.6, "mean_of_all_copies_eV": {"rev-vdW-DF2": -0.57, "r²SCAN+rVV10": -0.63, "optB88-vdW": -0.63, "RPBE": -0.14}, "in_rev-vdW-DF2": {"copies_by_their_bonds": {"N to 1 Si": 8, "N to 1 Rh and 1 Si": 4}, "bonds_to_the_slab_Å": {"N–Rh": "2.15 to 2.17", "N–Si": "1.74 to 1.86"}, "to_the_nearest_other_copy_Å": "2.64 to 3.75", "mean_bader_charge_e": -0.71, "work_function_eV": 3.4, "largest_move_of_a_slab_atom_Å": 1.11, "the_last_copy_is_bonded": "N to 1 Si", "the_last_copy's_wavenumbers_cm-1": "120 185 316 475 602 802 1502 3375 3479", "structure_Å": "N 2.53 2.41 1.99; H 2.42 1.56 2.55; H 2.93 3.19 2.51; N 7.02 0.71 1.12; H 6.02 0.88 1.30; H 7.60 1.15 1.85; N 5.41 4.80 1.96; H 6.06 5.44 2.42; H 5.31 3.92 2.47; N 7.53 11.09 1.07; H 7.25 12.04 1.37; H 7.13 10.40 1.73; N -0.92 4.24 2.33; H -0.88 4.77 3.20; H -0.03 3.77 2.14; N 2.53 10.44 2.12; H 2.55 11.01 2.96; H 3.21 9.69 2.13; N 0.64 7.75 1.93; H 1.05 6.88 2.31; H 1.06 8.56 2.40; N 10.03 1.70 1.94; H 9.95 0.74 2.29; H 10.83 2.17 2.39; N -2.01 6.62 1.12; H -2.92 6.95 1.47; H -1.27 7.03 1.72; N 9.60 4.55 1.42; H 9.04 5.35 1.74; H 9.36 3.72 1.98; N 6.43 8.48 1.97; H 7.23 8.13 2.51; H 5.57 8.15 2.41; N -3.20 10.58 2.11; H -3.70 10.07 2.84; H -2.21 10.31 2.10"}}, {"copies": 16, "per_nm²": 10.1, "mean_of_all_copies_eV": {"rev-vdW-DF2": -0.37, "r²SCAN+rVV10": -0.43, "optB88-vdW": -0.43, "RPBE": 0.12}, "in_rev-vdW-DF2": {"copies_by_their_bonds": {"N to 1 Si": 8, "N to 1 Rh and 1 Si": 7, "N to 1 Rh": 1}, "bonds_to_the_slab_Å": {"N–Rh": "2.13 to 2.20", "N–Si": "1.76 to 1.87"}, "to_the_nearest_other_copy_Å": "2.61 to 2.95", "mean_bader_charge_e": -0.67, "work_function_eV": 3.25, "largest_move_of_a_slab_atom_Å": 1.1, "the_last_copy_is_bonded": "N to 1 Rh and 1 Si", "the_last_copy's_wavenumbers_cm-1": "248 393 499 612 795 860 1508 3307 3412", "structure_Å": "N 0.23 10.45 1.50; H -0.28 11.24 1.91; H 0.06 9.59 2.03; N 2.73 3.67 1.21; H 1.83 3.96 1.61; H 3.51 4.09 1.76; N 7.20 0.64 1.10; H 6.24 0.91 1.39; H 7.85 1.09 1.75; N 5.35 4.66 1.92; H 5.99 3.95 2.29; H 5.41 5.54 2.44; N 7.42 10.91 1.09; H 7.07 11.83 1.37; H 7.02 10.17 1.71; N -0.91 4.58 2.39; H -1.29 4.90 3.29; H -0.49 3.66 2.52; N 3.90 7.19 1.58; H 3.30 8.02 1.56; H 3.22 6.43 1.73; N 3.04 10.57 2.30; H 2.73 10.69 3.27; H 3.80 9.89 2.24; N 0.54 7.58 1.93; H 0.42 6.60 2.22; H 1.37 7.95 2.41; N 9.98 1.58 1.92; H 9.83 0.61 2.24; H 10.78 1.99 2.42; N -2.19 6.61 1.09; H -3.14 6.90 1.32; H -1.54 7.07 1.75; N 9.54 4.46 1.46; H 8.96 5.23 1.81; H 9.34 3.60 1.99; N 6.43 8.34 1.95; H 7.23 8.01 2.50; H 5.55 7.88 2.27; N -3.29 10.43 2.08; H -3.83 9.90 2.77; H -2.35 10.03 2.01; N 3.99 1.38 2.34; H 4.01 2.05 3.12; H 3.67 0.47 2.69; N 1.24 1.53 1.37; H 1.18 0.70 1.98; H 0.72 2.29 1.81"}}, {"copies": 20, "per_nm²": 12.6, "mean_of_all_copies_eV": {"rev-vdW-DF2": -0.22, "r²SCAN+rVV10": -0.27, "optB88-vdW": -0.28, "RPBE": 0.32}, "in_rev-vdW-DF2": {"copies_by_their_bonds": {"N to 1 Si": 9, "N to 1 Rh and 1 Si": 9, "N to 2 Rh": 2}, "bonds_to_the_slab_Å": {"N–Rh": "2.10 to 2.31", "N–Si": "1.79 to 1.86"}, "to_the_nearest_other_copy_Å": "2.55 to 3.04", "mean_bader_charge_e": -0.66, "work_function_eV": 2.7, "largest_move_of_a_slab_atom_Å": 1.52, "the_last_copy_is_bonded": "N to 1 Si", "the_last_copy's_wavenumbers_cm-1": "254 287 382 579 700 915 1511 3253 3403", "structure_Å": "N 2.37 2.26 1.97; H 1.60 1.73 2.38; H 2.62 3.07 2.54; N 5.11 3.06 1.45; H 4.41 2.55 2.00; H 6.04 2.85 1.83; N 4.33 5.55 2.60; H 4.99 5.27 3.33; H 3.39 5.40 2.96; N -2.49 11.60 1.37; H -1.99 10.80 1.76; H -2.32 12.45 1.91; N 1.63 5.10 1.17; H 1.45 4.27 1.74; H 2.02 5.83 1.77; N 0.33 11.10 1.17; H 0.19 10.44 1.95; H -0.48 11.75 1.16; N 8.33 11.73 2.58; H 8.90 11.41 3.37; H 7.35 11.54 2.80; N -1.30 3.95 1.01; H -1.86 3.36 1.66; H -0.33 3.94 1.34; N 6.51 5.21 1.03; H 7.11 4.39 1.18; H 6.74 5.93 1.75; N -3.94 9.48 1.11; H -4.57 9.12 1.85; H -2.98 9.20 1.34; N 1.40 13.20 2.73; H 1.87 12.90 3.59; H 0.40 13.28 2.96; N 4.96 8.04 1.14; H 4.76 7.43 1.95; H 4.39 8.88 1.15; N -0.36 8.47 2.29; H 0.28 8.32 3.08; H -1.29 8.16 2.55; N -1.85 6.09 2.74; H -0.91 6.30 3.08; H -2.24 5.36 3.35; N 9.97 2.07 1.98; H 9.04 2.12 2.42; H 10.48 1.32 2.43; N 1.98 8.43 1.08; H 2.61 7.65 1.29; H 2.20 9.25 1.68; N 9.52 5.00 1.15; H 9.43 4.35 1.94; H 8.84 5.75 1.24; N 5.67 11.05 1.09; H 5.74 10.35 1.84; H 6.13 11.91 1.41; N 7.28 7.75 2.16; H 8.23 7.46 2.40; H 6.74 7.97 2.99; N 2.88 11.03 2.15; H 3.86 11.05 1.86; H 2.82 11.09 3.17"}}, {"copies": 21, "per_nm²": 13.3, "mean_of_all_copies_eV": {"rev-vdW-DF2": -0.18, "r²SCAN+rVV10": -0.23, "optB88-vdW": -0.24, "RPBE": 0.37}, "in_rev-vdW-DF2": {"copies_by_their_bonds": {"N to 1 Rh and 1 Si": 9, "N to 1 Si": 9, "N to 2 Rh": 2, "N to 1 Rh": 1}, "bonds_to_the_slab_Å": {"N–Rh": "2.08 to 2.26", "N–Si": "1.77 to 1.86"}, "to_the_nearest_other_copy_Å": "2.55 to 3.00", "mean_bader_charge_e": -0.65, "work_function_eV": 2.9, "largest_move_of_a_slab_atom_Å": 1.56, "the_last_copy_is_bonded": "N to 1 Si", "the_last_copy's_wavenumbers_cm-1": "255 267 489 593 759 924 1521 3130 3408", "structure_Å": "N 0.85 5.19 1.59; H 1.82 4.90 1.43; H 0.89 6.03 2.18; N -2.34 6.45 1.02; H -1.70 6.78 1.76; H -3.29 6.81 1.22; N 10.03 1.70 2.00; H 9.68 0.92 2.54; H 10.63 2.36 2.53; N -0.42 8.15 2.22; H 0.22 8.24 3.01; H -1.32 8.57 2.45; N 2.44 2.31 1.92; H 2.39 3.23 2.35; H 1.66 1.75 2.30; N 5.56 10.93 1.06; H 5.56 10.20 1.78; H 5.84 11.81 1.50; N -5.00 11.62 2.58; H -4.43 11.27 3.36; H -5.98 11.45 2.81; N 6.33 5.25 0.99; H 6.96 4.46 1.13; H 6.54 5.96 1.72; N 1.94 8.33 1.06; H 2.53 7.52 1.28; H 2.13 9.14 1.68; N -3.96 9.45 1.07; H -4.54 9.07 1.83; H -2.97 9.25 1.24; N 4.07 5.52 2.50; H 4.51 5.14 3.34; H 3.06 5.61 2.67; N 2.77 10.97 2.16; H 2.75 11.10 3.17; H 3.72 10.88 1.80; N -2.63 11.64 1.32; H -2.12 10.85 1.72; H -2.45 12.49 1.88; N 5.07 3.06 1.42; H 4.36 2.53 1.96; H 6.00 2.87 1.78; N 7.24 7.75 2.15; H 8.17 7.44 2.42; H 6.69 8.00 2.98; N 0.22 11.09 1.21; H 0.14 10.46 2.02; H -0.59 11.72 1.21; N 6.82 1.03 2.83; H 7.47 1.72 3.21; H 5.86 1.31 3.03; N 4.93 7.98 1.09; H 4.72 7.36 1.89; H 4.34 8.81 1.10; N -0.39 2.16 0.95; H -0.96 1.69 1.66; H 0.19 2.86 1.43; N 9.14 4.44 1.56; H 8.92 3.63 2.15; H 8.64 5.27 1.87; N -1.61 4.19 2.61; H -0.59 4.37 2.60; H -2.03 4.69 3.40"}}, {"copies": 22, "per_nm²": 13.9, "mean_of_all_copies_eV": {"rev-vdW-DF2": -0.09, "r²SCAN+rVV10": -0.13, "optB88-vdW": -0.15, "RPBE": 0.47}, "in_rev-vdW-DF2": {"copies_by_their_bonds": {"N to 1 Rh and 1 Si": 10, "N to 1 Si": 8, "N to 2 Rh": 3, "N to 2 Si": 1}, "bonds_to_the_slab_Å": {"N–Rh": "2.08 to 2.33", "N–Si": "1.80 to 1.98"}, "to_the_nearest_other_copy_Å": "2.53 to 2.94", "mean_bader_charge_e": -0.65, "work_function_eV": 2.4, "largest_move_of_a_slab_atom_Å": 1.67, "the_last_copy_is_bonded": "N to 1 Rh and 1 Si", "the_last_copy's_wavenumbers_cm-1": "364 453 491 672 748 997 1540 3203 3446", "structure_Å": "N 4.41 6.09 1.60; H 4.98 6.65 2.25; H 3.44 6.15 1.91; N 2.48 11.77 2.61; H 2.06 11.16 3.32; H 2.47 12.74 2.92; N 0.43 7.98 1.91; H 1.10 7.41 2.44; H -0.50 7.74 2.26; N 0.31 10.83 1.12; H 0.20 10.12 1.85; H -0.35 11.59 1.30; N 6.02 9.73 1.09; H 5.02 9.90 1.14; H 6.50 10.14 1.89; N 7.08 7.59 2.30; H 8.09 7.67 2.46; H 6.62 8.14 3.03; N 1.51 4.96 0.97; H 0.83 4.36 1.44; H 1.59 5.81 1.53; N 10.28 0.40 1.15; H 11.29 0.23 1.17; H 9.81 -0.01 1.99; N 3.43 3.60 2.29; H 3.30 3.53 3.31; H 2.68 4.21 1.88; N 6.74 5.10 1.07; H 7.44 4.35 1.12; H 6.99 5.82 1.78; N 6.40 1.86 1.14; H 6.10 1.09 1.74; H 6.77 2.55 1.80; N -1.22 5.32 2.20; H -0.31 5.69 2.45; H -1.89 5.53 2.95; N 8.28 11.18 2.31; H 8.74 10.65 3.05; H 7.35 11.47 2.62; N -2.71 10.99 1.03; H -2.11 10.17 0.90; H -2.39 11.51 1.87; N -3.02 7.97 1.10; H -3.12 7.17 1.73; H -2.64 8.73 1.67; N 5.86 3.95 3.15; H 5.28 3.71 3.95; H 6.62 4.55 3.47; N 3.82 0.97 2.73; H 4.71 1.26 3.14; H 3.13 1.00 3.49; N 11.56 2.62 1.35; H 12.18 1.84 1.59; H 11.78 3.44 1.95; N 9.71 5.08 1.08; H 9.58 4.52 1.95; H 9.05 5.86 1.04; N 9.21 2.68 2.59; H 9.76 2.42 3.41; H 8.23 2.79 2.85; N 1.53 1.74 1.34; H 1.27 1.00 2.02; H 1.02 2.60 1.57; N 2.59 9.57 1.19; H 1.91 9.08 1.80; H 3.52 9.40 1.57"}}, {"copies": 24, "per_nm²": 15.2, "mean_of_all_copies_eV": {"rev-vdW-DF2": 0.05, "r²SCAN+rVV10": 0.01, "optB88-vdW": -0.02, "RPBE": 0.61}, "in_rev-vdW-DF2": {"copies_by_their_bonds": {"N to 1 Si": 10, "N to 1 Rh and 1 Si": 10, "N to 2 Rh": 3, "N to 1 Rh": 1}, "bonds_to_the_slab_Å": {"N–Rh": "2.04 to 2.38", "N–Si": "1.77 to 1.88"}, "to_the_nearest_other_copy_Å": "2.46 to 2.77", "mean_bader_charge_e": -0.65, "work_function_eV": 2.51, "largest_move_of_a_slab_atom_Å": 1.79, "the_last_copy_is_bonded": "N to 1 Rh and 1 Si", "the_last_copy's_wavenumbers_cm-1": "269 326 518 604 823 1006 1468 3295 3461", "structure_Å": "N 9.82 7.38 0.84; H 9.24 6.53 0.90; H 10.17 7.65 1.78; N 5.46 3.85 2.85; H 5.53 4.59 3.56; H 6.11 3.11 3.12; N 4.65 6.02 1.43; H 5.11 6.58 2.16; H 3.67 5.72 1.70; N -2.25 5.18 2.11; H -1.51 5.73 2.60; H -3.15 5.47 2.49; N 6.92 0.95 1.25; H 6.05 1.48 1.35; H 7.52 1.09 2.08; N 5.17 9.01 1.99; H 5.14 8.50 2.88; H 4.24 8.93 1.58; N -3.17 9.19 2.92; H -2.39 9.70 3.35; H -3.76 8.85 3.67; N 4.16 1.86 1.45; H 4.31 2.42 2.30; H 4.36 0.87 1.64; N 2.58 4.55 1.57; H 1.60 4.50 1.81; H 3.09 3.93 2.20; N 11.30 2.32 1.33; H 11.24 3.15 1.95; H 12.10 1.77 1.67; N 9.43 0.88 2.86; H 9.53 1.60 3.58; H 10.06 0.12 3.12; N 2.05 7.98 1.14; H 2.12 8.65 1.93; H 2.80 7.29 1.27; N -0.06 4.04 0.98; H -0.58 4.21 1.84; H 0.58 3.25 1.20; N -5.12 11.11 2.51; H -4.75 11.21 3.46; H -6.06 10.73 2.60; N -0.51 8.68 1.32; H -1.50 8.49 1.51; H -0.15 9.21 2.13; N 5.85 11.33 0.87; H 6.51 12.04 1.19; H 5.57 10.68 1.63; N 0.27 6.57 2.85; H 0.26 7.30 3.56; H 0.95 5.86 3.14; N -2.68 11.24 1.22; H -2.72 11.98 1.93; H -1.77 10.75 1.28; N 2.88 10.80 1.20; H 3.32 10.91 2.12; H 3.10 9.89 0.80; N 1.51 1.91 1.97; H 1.90 2.15 2.90; H 0.97 1.04 2.05; N 0.68 10.74 2.83; H 1.40 11.01 3.51; H -0.20 11.16 3.16; N 7.26 7.75 2.33; H 6.99 8.19 3.21; H 8.27 7.66 2.31; N 7.11 5.31 1.11; H 7.14 6.09 1.80; H 7.94 4.72 1.20; N 8.86 3.11 1.48; H 7.86 2.97 1.63; H 9.25 3.63 2.27"}}], "denser_layers": "With 25 copies PET-MAD's relaxations left no such layer: two copies came within bonding distance (25 starts); one of the slab's atoms left its site (6 starts); a copy rose out of contact with the slab (1 start). DFT didn't try that count. So the last row is where the search ended, and a real layer may saturate before or after it.", "unevenness": "In rev-vdW-DF2 these counts lie above patches of a thinner and a denser layer: 10 (0.32 eV a cell). Either the copies gather into islands, or the denser layer rebuilds the face, or the cell or the search missed a lower arrangement.", "lower_structures": ["In rev-vdW-DF2, with 24 in the cell, a start in which two copies came within bonding distance ended 3.57 eV a cell lower, so that layer is at best metastable."], "whether_the_methods_agree_on_further_copies": {"margin_eV": 0.05, "on_each_member's_sign": {"agree": 3, "disagree": 0, "too_close_to_tell": 1}, "on_each_pair's_order": {"agree": 5, "disagree": 0, "too_close_to_tell": 1}}, "doubts": ["Some of these results are doubtful; see the notes after them."], "notes_on_the_results": {"doubts": ["With 12, 16, 20, 21, 22, 24 in the cell, atoms of the slab move by up to 1.8 Å, which the listed structures don't show. So those energies include a lifting of atoms or a rebuilding of the face, which wasn't searched for itself. They can lie several eV a cell above the lowest, so no further copy's energy is listed between such a row and the next."]}, "run_times": ["a search for a fragment's layers with the learned potential PET-MAD (180 atoms): 9,195 s on 16 vCPUs (AMD EPYC).", "anneals by molecular dynamics, and relaxations with a learned potential, and not DFT, 10 runs (99 to 168 atoms): 101 to 210 s each on one shared H100.", "relaxations with a learned potential, and not DFT, 10 runs (99 to 168 atoms): 1 to 2 s each on one shared H100.", "rev-vdW-DF2 relaxation of a slab in our DFT code, 41 runs (96 to 168 atoms): 34 to 1,110 s each on 16 vCPUs (AMD EPYC).", "rev-vdW-DF2 single point on a slab in our DFT code, with a search for lower electronic states, 12 runs (96 to 168 atoms): 30 to 515 s each on 16 vCPUs (AMD EPYC).", "r²SCAN+rVV10 single point on a slab in our DFT code, with a search for lower electronic states, 11 runs (96 to 168 atoms): 138 to 283 s each on 16 vCPUs (AMD EPYC).", "optB88-vdW single point on a slab in our DFT code, with a search for lower electronic states, 11 runs (96 to 168 atoms): 26 to 82 s each on 16 vCPUs (AMD EPYC).", "RPBE single point on a slab in our DFT code, with a search for lower electronic states, 11 runs (96 to 168 atoms): 19 to 56 s each on 16 vCPUs (AMD EPYC).", "rev-vdW-DF2 force constants of an adsorbate by finite differences in our DFT code, 10 runs (99 to 168 atoms): 495 to 714 s each on 16 vCPUs (AMD EPYC)."]}